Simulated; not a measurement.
{"formula": "NbNiTe5", "space_group": "Cmcm", "property": "surface energy and work function", "of": {"face": "(0 4 1)", "terminations": ["half a plane of Te, with half a plane of Te at 0.37 Å, Te at 0.67 Å, Nb at 1.11 Å, NiTe (out of NiTe2) at 1.80 Å and Nb at 2.46 Å beneath it as cut", "Te (out of NiTe2), with Te at 0.76 Å, half a plane of Te at 1.45 Å, Ni at 1.61 Å, half a plane of Te at 1.82 Å and Te at 2.12 Å beneath it as cut"]}, "method": {"name": "r²SCAN+rVV10 on a slab", "program": "dft", "known_error": "In our r²SCAN tests, work functions were 0.2 eV too low on average and up to 0.7 (37 faces of 16 crystals), and five elements' mean surface energies within 21% of measurement; compounds' are untested."}, "notes": ["The surface stress is rough: in our test on one face of a metal, it went from 0.8 to 1.9 N/m with the mesh and the thickness.", "Layers, chains or molecules can stay where the learned potential left them, with forces under the limit, so the outer atoms' moves are unsure.", "The cut isn't flat, but goes round some atoms.", "The cut breaks 2.6 Nb–Te (2.86 to 2.93 Å) and 0.9 Te–Te (3.20 Å) bonds per nm², besides 1.8 Te–Te (3.35 Å) contacts, for the two new faces together.", "The slab's two sides differ, so its energy and stress are their means, and any pair of numbers is in the order of the terminations.", "The slab is bare and stoichiometric. A learned potential (PET-OMat) chose its cut and starting positions, from which r²SCAN+rVV10 relaxed it, with its middle held. A reconstruction may have been missed, and no other thickness was tried.", "The values leave out spin–orbit coupling."], "caution": "Some of these results are doubtful; see the notes after them.", "structure": {"cell": {"a": 3.683, "b": 13.386, "c": 15.109}, "sites": [["Ni", "4a", 0, 0, 0], ["Nb", "4c", 0, 0.4891, 0.25], ["Te", "4c", 0, 0.8293, 0.25], ["Te", "8f", 0, 0.1006, 0.1441], ["Te", "8f", 0, 0.3957, 0.0743]], "relaxed_in": "r²SCAN+rVV10", "starting_structure": "a calculated one from the Materials Project", "slab": {"atoms": 56, "thickness_A": 13.1, "surface_cell": {"a": 3.68, "b": 31.01, "gamma": 86.6}}}, "values": {"mean_surface_energy_J_per_m2": 0.33, "work_function_eV": [4.87, 4.75], "mean_tensile_surface_stress_averaged_over_directions_N_per_m": 0.1, "outer_atoms_move_out_from_slab_middle_A": [{"Te": 0.09}, {"Te": -0.47}]}, "ground_state": {"method": "r²SCAN+rVV10", "program": "dft", "energy_above_hull_meV_per_atom": 0, "magnetic_order": "none"}, "notes_on_the_results": {"notes": ["Relaxing moves Nb atoms by up to 1.1 Å, so the values are of a face that has rearranged, and may no longer end as it was cut.", "Another cut of this face gives 0.32 J/m², as the mean of its two sides."]}, "run_times": {"this_property": ["The learned potential PET-OMat, first guess at the structure, which DFT may not use (14 atoms): 12 s on 4 vCPUs (AMD EPYC).", "The learned potential PET-OMat, screening and relaxations of candidate slabs, 3 runs (at most 112 atoms): from 2.4 min (1 face) to 9.2 min (14 faces) on 16 vCPUs (AMD EPYC), summing to 16 min.", "r²SCAN+rVV10 relaxation in a fixed cell, 4 runs (cell with vacuum): from 30 s (28 atoms, 30 k-points, 4 steps) to 5.1 min (56 atoms, 20 k-points, 8 steps) on 16 vCPUs (AMD EPYC), summing to 10 min.", "r²SCAN+rVV10 single point, 4 runs (cell with vacuum): from 36 s (28 atoms, 60 k-points) to 3.1 min (56 atoms, 30 k-points) on 16 vCPUs (AMD EPYC), summing to 7.5 min.", "r²SCAN+rVV10 single point, 3 runs (14 atoms): from 2.0 min (600 k-points) to 6.8 min (660 k-points) on 4 vCPUs, summing to 12 min.", "r²SCAN+rVV10 single point (56 atoms, 30 k-points, cell with vacuum): 3.4 min on 16 vCPUs (Intel Xeon).", "r²SCAN+rVV10 relaxation in a fixed cell (56 atoms, 20 k-points, cell with vacuum, 8 steps): 8.6 min on 16 vCPUs (Intel Xeon).", "Together these used 13 vCPU-hours.", "These runs were for 5 cuts of its faces together."]}}